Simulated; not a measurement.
{"formula": "K3Hg(NO2)4(NO3)", "space_group": "Pnma", "property": "refractive index and optical absorption", "method": {"name": "r²SCAN by independent particles, moved to HSE06's gap, without excitons, local fields, phonons or spin–orbit coupling", "program": "dft", "known_error": "In our tests on 54 crystals with direct gaps over 1.2 eV, it missed the refractive index measured below the gap by 3% on average, while Abbe numbers were about a quarter too high, and absorption near the edge was often only half the measured."}, "notes": ["If p, d or f levels of Hg form a band edge, spin–orbit coupling mixes them, which can brighten a weak or forbidden transition, though not one that parity forbids, and can shrink the spread between polarisations.", "The nitrite ion also absorbs light near 3.5 eV, by an excitation within the ion, which a band gap leaves out (in water at 354 nm: Holliman et al., 2017, Sci. Rep. 7, 11105).", "The remaining notes are on the crystal's structure and ground state.", "The gap in r²SCAN is typically 20 to 30% too narrow, by our tests."], "structure": {"cell": {"a": 12.07, "b": 10.631, "c": 9.317}, "sites": [["K", "4c", 0.0194, 0.25, 0.096], ["K", "8d", 0.1985, 0.502, 0.4401], ["Hg", "4c", 0.0928, 0.25, 0.6871], ["N", "4c", 0.2511, 0.25, 0.2399], ["N", "4c", 0.3409, 0.25, 0.6631], ["N", "4c", 0.4639, 0.25, 0.084], ["N", "8d", 0.0386, -0.0005, 0.7987], ["O", "4c", 0.0679, 0.25, 0.4232], ["O", "4c", 0.2977, 0.25, 0.3597], ["O", "4c", 0.4146, 0.25, 0.9669], ["O", "8d", 0.025, 0.0265, 0.67], ["O", "8d", 0.0798, 0.085, 0.8745], ["O", "8d", 0.2138, 0.6506, 0.1704], ["O", "8d", 0.2261, 0.1477, 0.1811]], "relaxed_in": "r²SCAN", "starting_structure": "a measured one from the Crystallography Open Database"}, "values": {"refractive_index_at_long_wavelengths": 1.68, "electronic_permittivity": 2.82, "refractive_index_at_589_nm": 1.72, "refractive_index_at_589_nm_by_polarisation": {"along a": 1.67, "along b": 1.75, "along c": 1.74}, "birefringence_at_long_wavelengths": 0.073, "birefringence_at_589_nm": 0.076, "abbe_number": 23, "onset_of_direct_absorption_at_1_per_μm_eV": 4.24, "onset_above_band_gap_eV": 0.01, "onset_of_direct_absorption_at_10_per_μm_eV": 4.47, "direct_absorption_at_589_nm_per_μm": 0, "efficiency_of_an_ideal_solar_cell_0.5_μm_thick_by_direct_absorption_percent": 0.0}, "ground_state": {"method": "r²SCAN", "program": "dft", "energy_above_hull_meV_per_atom": 107, "magnetic_order": "none"}, "notes_on_the_results": {"notes": ["Every transition is moved up by 1.34 eV, which makes the least direct gap 4.23 eV, as in HSE06. That is also its band gap.", "The transition across r²SCAN's least direct gap, at Γ, is weak: its Kane energy 2|p|²/m is 0.04 eV, as a mean over polarisations (0.10 along a, 0.00 along b and 0.03 along c). That is summed over the 2 transitions within about 0.03 eV of the lowest. The first transition at that point whose mean Kane energy is 1 eV or more lies 0.69 eV higher.", "Some polarisation reaches 1 per μm at 4.23 eV, and at 4.33 eV all of them do, a spread of 0.10 eV. By axis, it is first reached at 4.23 eV along a, 4.33 eV along b and 4.25 eV along c.", "Up to 11 eV, the mean ε₂, smoothed by 0.1 eV, has peaks of 3.7 at 5.0 eV, 6.1 at 7.0 eV, 0.89 at 9.4 eV and 0.91 at 9.9 eV.", "The onsets share the error of HSE06's gap. In our tests on crystals other than halides to which it gave 4 to 6 eV, HSE06 missed 14 measured band gaps by 0.4 eV on average, nearly always too narrow, and 28 edges of absorption by as much, either way."]}, "run_times": {"this_property": ["HSE06 single point with band energies (80 atoms, 4 k-points, bands at 6 k-points): 98 s on 32 vCPUs (Intel Xeon).", "r²SCAN single point with independent-particle optics (80 atoms, 3×3×3 k-mesh, 524 bands, k·p interpolation between the k-points): 2.9 min on 16 vCPUs (Intel Xeon).", "r²SCAN single point with independent-particle optics (80 atoms, 3×3×3 k-mesh, 1 k-point for the optics, 127 empty bands): 88 s on 16 vCPUs (Intel Xeon).", "Together these used 2.0 vCPU-hours."]}}